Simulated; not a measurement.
{"formula": "NiCu6Ga", "space_group": "I4/mmm", "property": "orbital make-up of the electronic states", "method": {"name": "r²SCAN, with Löwdin's projections of the states", "program": "our DFT code", "known_error": "In our tests on 61 crystals, our DFT code and VASP agreed within 0.05 eV on a centre and 1 point on a share nine times in ten, but another choice of orbitals often changes a share by 10 to 60% of itself, and typically moves a centre by 0.1 eV, or by 0.3 for an early metal's d and 0.7 for a metal's p."}, "notes": ["Our DFT code projects the states on free atoms' orbitals, made orthogonal by Löwdin's method, and our own script averages over energy, so counts and shares are approximate.", "A shell's centre is the mean energy of the middle 80% of its filled states, over all its element's atoms, and its marks are the means around their 10% and 90% points. Its count includes its share of the bonds, so a formally empty shell has one too.", "Energies are from the Fermi level, and states are counted down to −12 eV, or −17 for Ga 4s and Ga 4p. A shell may have gaps between its marks, so its centre is a mean and needn't be a level. Weight in a distant band can pull a mark far out, and the centre too.", "Densities of states are of both spins, and are converged to about 5%, except beside narrow peaks and in dips. Those at the Fermi level are averaged over about 0.1 eV, so beside a steep edge they take in its tail."], "caution": "Some of these results are doubtful; see the notes after them.", "structure": {"cell": {"a": 3.535, "c": 14.836}, "sites": [["Ni", "2a", 0, 0, 0], ["Cu", "4e", 0, 0, 0.2477], ["Cu", "8g", 0, 0.5, 0.1266], ["Ga", "2b", 0, 0, 0.5]], "relaxed_in": "r²SCAN", "starting_structure": "a calculated one from the Alexandria database"}, "values": {"filled_shells": {"Ni 3d": {"electrons_per_atom": 9.0, "centre_eV": -1.68, "lower_mark_eV": -3.6, "upper_mark_eV": -0.7}, "Cu 3d": {"electrons_per_atom": 9.8, "centre_eV": -3.08, "lower_mark_eV": -4.6, "upper_mark_eV": -1.7}, "Ga 4s": {"electrons_per_atom": 1.3, "centre_eV": -7.33, "lower_mark_eV": -10.0, "upper_mark_eV": -1.8}, "Ga 4p": {"electrons_per_atom": 2.7, "centre_eV": -4.3, "lower_mark_eV": -7.6, "upper_mark_eV": -1.0}}, "states_at_the_fermi_level_per_eV_per_atom": 0.35, "mean_states_per_eV_per_atom_in_ranges_from_the_fermi_level": {"−1.5 to 0 eV": 0.74, "−0.3 to 0 eV": 0.42, "0 to 0.3 eV": 0.3, "0 to 1.5 eV": 0.27}, "shares_at_the_fermi_level_percent": {"Cu 3d": 24, "Ni 3d": 18, "Ga 4p": 11, "Ga 4s": 4, "the rest": 42}, "states_at_the_fermi_level_per_eV_per_atom_of_its_element": {"Ni 3d": 0.49, "Cu 3d": 0.11, "Ga 4s": 0.12, "Ga 4p": 0.32}}, "ground_state": {"method": "r²SCAN", "program": "our DFT code", "energy_above_hull_meV_per_atom": 22, "magnetic_order": "none"}, "notes_on_the_results": {"notes": ["Within 1.5 eV of the Fermi level the density of states, per eV and atom and averaged over about 0.1 eV, is highest (1.76) at the lower end of that range. Within 1.5 eV of the Fermi level it is lowest (0.24) at +0.65 eV.", "The rest of the states lies in shells that aren't named, such as most elements' outer s, or in no orbital, as between the atoms. At the Fermi level it is so large that the named shells are a poor description. Most metals' empty p shells aren't projected on, so their neighbours' counts and shares take in part of that weight."]}, "run_times": {"this_property": ["Our DFT code, r²SCAN single point with density of states (8 atoms, 10×10×10 k-mesh, 19×19×19 k-mesh for the density of states): 14 s on 16 vCPUs (AMD EPYC)."]}}